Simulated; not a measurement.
{"material": "amorphous Lu₀.₆B₀.₄O₁.₅ on GaN", "family": "amorphous insulators on GaN and silicon carbide", "design": {"channel": "GaN", "host": "Lu", "guest": "B", "share": 0.4, "nitrogen": 0}, "what": "one cell of amorphous Lu₀.₆B₀.₄O₁.₅", "formula": "Lu26B18O66", "method": "Quenched from the melt with the learned potential PET-MAD, which also gave the vibrations, and relaxed with its cell in r²SCAN (our DFT code). The gap with vibrations is from one snapshot, so its difference from the gap at rest is noisy. A gap is at Γ. It passes over one filled level for every 20 anions, and up to as many empty ones that are spread over fewer than ten atoms. The optical permittivity is from r²SCAN in VASP.", "check_against_measurements": {"summary": "Barriers for holes were compared with 18 photoemission values from three groups, mostly of simple oxides on GaN. A change of insulator within one group's values was 0.63 eV off, against 1.03 eV for predicting no change, but among the metal oxides alone it was hardly better than predicting no change. Barriers for electrons failed the same check (1.6 eV off, no better than no change), and oxynitrides, the interface's own dipole and the other properties are unchecked.", "properties": {"barrier for holes": {"bar": "missed, with an error in a change of 0.63 eV, where 0.5 was allowed and predicting no change gives 1.03", "least_change_taken_as_resolved": "0.65 eV"}}, "failed": {"barrier for electrons": "an error in a change of 1.63 eV, against a bar of 0.50 and 1.60 for predicting no change"}}, "known_limit": "Against 12 measured cases on GaN and SiC, ten of this method's conduction edges were within about 0.8 eV, as often high as low. MgO's was about 3 eV too low, and that of an oxide of Al and Ti 1.5 eV too high. So a change in the barrier for electrons between insulators was no better than predicting none.", "caveats": ["By our own rule, a cell is partly crystallised if its cations' strongest Bragg peak is over half a perfect crystal's. Glassy ones have 0.15 to 0.4 of it, and some lie between.", "The hybrid's gaps of these glasses can miss those of real films by about 2 eV either way. Silica's is 9.9 eV against a measured 8.9 (Afanas'ev and Stesmans, 2000), and MgO's barriers on GaN are 2.3 eV for holes and 0.1 for electrons, against a measured 1.2 and 2.8 (Supardan and colleagues, 2019)."], "quench_ps": 15.0, "partly_crystallised": false, "density_g_cm3": 7.086, "optical_permittivity_zz": 3.142, "gap_ev": {"r2scan": 4.7, "hse06": 5.877, "dielectric_dependent_pbe0": 7.268, "dielectric_dependent_pbe0_with_vibrations": 6.836}, "cations": {"B": {"anions_around": 3.056, "median_bond_angstrom": 1.382}, "Lu": {"anions_around": 6.692, "median_bond_angstrom": 2.25}}, "largest_force_left_ev_angstrom": 0.038, "structure_from_learned_potential": {"lattice_angstrom": [[11.107, 0.0, 0.0], [0.0, 11.107, 0.0], [0.0, 0.0, 11.107]], "sites_fractional": [["B", 0.8848, 0.5343, 0.2155], ["O", 0.3426, 0.4425, 0.5625], ["O", 0.3273, 0.4404, 0.1681], ["B", 0.2426, 0.4026, 0.0855], ["O", 0.6021, 0.3052, 0.9105], ["O", 0.3378, 0.2782, 0.3987], ["O", 0.5825, 0.5656, 0.8183], ["Lu", 0.7976, 0.7388, 0.3947], ["O", 0.7701, 0.09, 0.3347], ["O", 0.8106, 0.6508, 0.5783], ["O", 0.4965, 0.1384, 0.4023], ["O", 0.1674, 0.9811, 0.6351], ["O", 0.4625, 0.6173, 0.6033], ["O", 0.8084, 0.9059, 0.4991], ["Lu", 0.9298, 0.0311, 0.4188], ["B", 0.8682, 0.0751, 0.8798], ["Lu", 0.5963, 0.1621, 0.7667], ["O", 0.5872, 0.3249, 0.2376], ["B", 0.4727, 0.5198, 0.8518], ["Lu", 0.9801, 0.2541, 0.7438], ["O", 0.6568, 0.0644, 0.6133], ["B", 0.7299, 0.3425, 0.5868], ["Lu", 0.7736, 0.2768, 0.2858], ["O", 0.6311, 0.3341, 0.6648], ["Lu", 0.4155, 0.6341, 0.1124], ["O", 0.0708, 0.4354, 0.68], ["O", 0.0808, 0.7794, 0.2091], ["O", 0.9435, 0.293, 0.4111], ["O", 0.5148, 0.7981, 0.1064], ["Lu", 0.8063, 0.959, 0.6796], ["Lu", 0.9846, 0.3065, 0.0689], ["O", 0.467, 0.0294, 0.838], ["O", 0.706, 0.3322, 0.4695], ["O", 0.1444, 0.288, 0.8553], ["B", 0.403, 0.0946, 0.9222], ["B", 0.915, 0.707, 0.6132], ["O", 0.8368, 0.3724, 0.6422], ["Lu", 0.9466, 0.486, 0.5051], ["O", 0.2489, 0.9534, 0.1116], ["O", 0.5, 0.4668, 0.3761], ["O", 0.2651, 0.7161, 0.9952], ["Lu", 0.7121, 0.4267, 0.8229], ["B", 0.2054, 0.222, 0.948], ["O", 0.4152, 0.1954, 0.6599], ["O", 0.7089, 0.8333, 0.7848], ["B", 0.0948, 0.0771, 0.6216], ["Lu", 0.6192, 0.9823, 0.4372], ["Lu", 0.4299, 0.9763, 0.1645], ["Lu", 0.8244, 0.7747, 0.926], ["O", 0.0398, 0.5498, 0.864], ["B", 0.9253, 0.5052, 0.8805], ["O", 0.0799, 0.2697, 0.2475], ["O", 0.1249, 0.1639, 0.0309], ["Lu", 0.1437, 0.7761, 0.6594], ["Lu", 0.4434, 0.741, 0.4452], ["B", 0.3096, 0.7712, 0.8921], ["O", 0.9038, 0.3822, 0.8919], ["Lu", 0.1673, 0.0999, 0.2124], ["O", 0.7333, 0.8066, 0.0918], ["O", 0.937, 0.7943, 0.6975], ["O", 0.4571, 0.129, 0.0249], ["O", 0.1016, 0.4327, 0.3899], ["O", 0.4218, 0.7464, 0.8551], ["O", 0.3531, 0.1406, 0.2399], ["O", 0.6213, 0.785, 0.3929], ["O", 0.4811, 0.8777, 0.596], ["O", 0.2856, 0.1269, 0.8869], ["O", 0.2857, 0.3063, 0.0165], ["O", 0.8294, 0.5788, 0.8777], ["O", 0.9895, 0.0845, 0.8605], ["O", 0.8177, 0.9872, 0.9469], ["O", 0.8741, 0.4144, 0.1875], ["Lu", 0.5543, 0.7466, 0.7269], ["O", 0.111, 0.9966, 0.3644], ["Lu", 0.2191, 0.8348, 0.3373], ["Lu", 0.4861, 0.328, 0.0612], ["Lu", 0.2947, 0.4716, 0.3601], ["O", 0.3981, 0.9022, 0.3378], ["O", 0.865, 0.5632, 0.3373], ["Lu", 0.5041, 0.3066, 0.5036], ["Lu", 0.1203, 0.9595, 0.9629], ["O", 0.562, 0.5234, 0.1752], ["O", 0.3284, 0.6567, 0.2935], ["O", 0.1365, 0.1935, 0.6287], ["O", 0.2434, 0.8588, 0.8274], ["O", 0.2544, 0.7717, 0.5097], ["O", 0.0115, 0.8002, 0.9533], ["O", 0.6245, 0.9551, 0.1952], ["B", 0.0439, 0.3296, 0.3483], ["B", 0.4007, 0.521, 0.6391], ["O", 0.9693, 0.0707, 0.6084], ["O", 0.0067, 0.9732, 0.1367], ["Lu", 0.2653, 0.3156, 0.7012], ["O", 0.7992, 0.1465, 0.8019], ["B", 0.3941, 0.1824, 0.346], ["O", 0.9144, 0.6133, 0.1286], ["B", 0.9996, 0.871, 0.2091], ["B", 0.5533, 0.4444, 0.2665], ["Lu", 0.0853, 0.6554, 0.053], ["B", 0.6253, 0.8451, 0.132], ["O", 0.1933, 0.6061, 0.7316], ["O", 0.0151, 0.6688, 0.5468], ["O", 0.841, 0.1922, 0.1184], ["O", 0.4377, 0.5002, 0.9652], ["B", 0.1048, 0.5299, 0.7548], ["O", 0.1334, 0.454, 0.0746], ["O", 0.3995, 0.4738, 0.7576], ["Lu", 0.8058, 0.0092, 0.1447], ["Lu", 0.36, 0.9988, 0.6791], ["O", 0.8995, 0.8726, 0.2836]]}, "structure_after_r2scan": {"lattice_angstrom": [[11.434, -0.052, 0.204], [-0.052, 10.9, 0.256], [0.204, 0.256, 10.915]], "sites_fractional": [["B", 0.8858, 0.5447, 0.1961], ["O", 0.347, 0.435, 0.5674], ["O", 0.327, 0.4595, 0.1653], ["B", 0.2456, 0.4158, 0.0857], ["O", 0.603, 0.2899, 0.911], ["O", 0.3328, 0.2559, 0.4137], ["O", 0.5899, 0.5509, 0.7957], ["Lu", 0.7836, 0.7464, 0.3823], ["O", 0.769, 0.0921, 0.3296], ["O", 0.8385, 0.6514, 0.5543], ["O", 0.4971, 0.1289, 0.3976], ["O", 0.1386, 0.9879, 0.7173], ["O", 0.4502, 0.6241, 0.6089], ["O", 0.8065, 0.9075, 0.5014], ["Lu", 0.9278, 0.0492, 0.4235], ["B", 0.8657, 0.0885, 0.8829], ["Lu", 0.5864, 0.149, 0.7734], ["O", 0.5974, 0.3411, 0.2161], ["B", 0.4873, 0.4998, 0.8431], ["Lu", 0.9743, 0.2665, 0.7345], ["O", 0.6668, 0.0639, 0.6234], ["B", 0.7258, 0.3384, 0.5764], ["Lu", 0.774, 0.2846, 0.2712], ["O", 0.6312, 0.3244, 0.6607], ["Lu", 0.4394, 0.6284, 0.0831], ["O", 0.0511, 0.4466, 0.6674], ["O", 0.0799, 0.7767, 0.2156], ["O", 0.937, 0.2843, 0.4064], ["O", 0.5183, 0.8016, 0.1107], ["Lu", 0.8063, 0.9526, 0.6909], ["Lu", 0.995, 0.2995, 0.0536], ["O", 0.4464, 0.0118, 0.8338], ["O", 0.7013, 0.3286, 0.4579], ["O", 0.1459, 0.3073, 0.8581], ["B", 0.3908, 0.0869, 0.9139], ["B", 0.9342, 0.7181, 0.5889], ["O", 0.8301, 0.3738, 0.6259], ["Lu", 0.9503, 0.4916, 0.4903], ["O", 0.2583, 0.9652, 0.0761], ["O", 0.49, 0.4481, 0.37], ["O", 0.2726, 0.7042, 0.0093], ["Lu", 0.7179, 0.4106, 0.8175], ["B", 0.2106, 0.2383, 0.9489], ["O", 0.4202, 0.1835, 0.6592], ["O", 0.712, 0.8154, 0.7971], ["B", 0.0835, 0.0776, 0.6525], ["Lu", 0.6297, 0.9908, 0.4517], ["Lu", 0.4203, 0.9651, 0.1621], ["Lu", 0.8355, 0.7646, 0.9411], ["O", 0.0308, 0.5558, 0.8554], ["B", 0.9186, 0.5084, 0.873], ["O", 0.0779, 0.2492, 0.2475], ["O", 0.138, 0.1686, 0.0343], ["Lu", 0.1309, 0.7765, 0.7106], ["Lu", 0.4287, 0.7618, 0.4535], ["B", 0.3256, 0.762, 0.9064], ["O", 0.9027, 0.3818, 0.8852], ["Lu", 0.1766, 0.0831, 0.2133], ["O", 0.7317, 0.808, 0.1037], ["O", 0.9396, 0.7941, 0.6845], ["O", 0.4502, 0.1194, 0.0116], ["O", 0.0994, 0.4198, 0.3802], ["O", 0.4395, 0.7296, 0.8845], ["O", 0.3613, 0.1462, 0.2332], ["O", 0.6098, 0.8018, 0.3931], ["O", 0.4928, 0.8829, 0.5995], ["O", 0.2884, 0.1486, 0.8754], ["O", 0.289, 0.3198, 0.0163], ["O", 0.8225, 0.5772, 0.8698], ["O", 0.9807, 0.1248, 0.8842], ["O", 0.8287, 0.9788, 0.9365], ["O", 0.8887, 0.4224, 0.1722], ["Lu", 0.5577, 0.7445, 0.7333], ["O", 0.0946, 0.9878, 0.3709], ["Lu", 0.1769, 0.8041, 0.3918], ["Lu", 0.4821, 0.3024, 0.0638], ["Lu", 0.2918, 0.4592, 0.3684], ["O", 0.3437, 0.8935, 0.3286], ["O", 0.8658, 0.5742, 0.3183], ["Lu", 0.5042, 0.2959, 0.5041], ["Lu", 0.1243, 0.9786, 0.9448], ["O", 0.5715, 0.5582, 0.1951], ["O", 0.293, 0.6483, 0.3737], ["O", 0.1343, 0.1919, 0.6329], ["O", 0.2684, 0.8455, 0.8324], ["O", 0.2573, 0.8342, 0.5674], ["O", 0.0317, 0.8011, 0.9255], ["O", 0.6193, 0.9755, 0.168], ["B", 0.0413, 0.3162, 0.343], ["B", 0.398, 0.5172, 0.6425], ["O", 0.9665, 0.0719, 0.621], ["O", 0.015, 0.9714, 0.1254], ["Lu", 0.2743, 0.2962, 0.7064], ["O", 0.7958, 0.1537, 0.8021], ["B", 0.3939, 0.1733, 0.3481], ["O", 0.9084, 0.6307, 0.102], ["B", 0.0027, 0.8717, 0.2081], ["B", 0.5554, 0.4534, 0.262], ["Lu", 0.0924, 0.6608, 0.0529], ["B", 0.6241, 0.8562, 0.1275], ["O", 0.1961, 0.5919, 0.7281], ["O", 0.039, 0.6936, 0.5242], ["O", 0.8442, 0.1955, 0.109], ["O", 0.4682, 0.4816, 0.9649], ["B", 0.0993, 0.5251, 0.7484], ["O", 0.1358, 0.4596, 0.0769], ["O", 0.4035, 0.4615, 0.7627], ["Lu", 0.8078, 0.0091, 0.1447], ["Lu", 0.3452, 0.9778, 0.6709], ["O", 0.8997, 0.8764, 0.2798]]}, "run_times": ["r²SCAN and HSE06 on the channel's crystal in our DFT code (4 atoms): 11 s on 16 vCPUs (Intel Xeon).", "melt, quench and vibrations of the glass with PET-MAD, 6 runs (110 atoms): 1,332 to 1,595 s each on 4 vCPUs (Intel Xeon).", "r²SCAN relaxation of the glass in our DFT code, 6 runs (110 atoms): 280 to 858 s each on 16 vCPUs (AMD EPYC, Intel Xeon).", "levels of the glass in our DFT code, once with HSE06 and twice with dielectric-dependent PBE0, 6 runs (110 atoms): 381 to 965 s each on 16 vCPUs (AMD EPYC).", "melt and quench of the insulator on the channel with PET-MAD, 10 runs (292 atoms): 625 to 1,617 s each on 16 vCPUs (AMD EPYC, Intel Xeon).", "r²SCAN relaxation of the stack in our DFT code, 10 runs (382 atoms): 405 to 1,463 s each on 16 vCPUs (AMD EPYC, Intel Xeon)."]}